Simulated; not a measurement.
{"formula": "Co2VO3(PO4)", "space_group": "Cm", "property": "relaxed structure and formation energy", "method": {"name": "r²SCAN+U (U = 2.3 eV on Co and 1 eV on V)", "program": "dft", "known_error": "On oxides and halides with a U in our tests, it missed measured formation enthalpies by 0.03 eV per atom and volumes by 1% on average. Its competing phases and elements may have used one too. Put on one zero, their energies agreed within 0.13 meV per atom in nine of ten, but about one magnetic run in fifty ended in another state."}, "notes": ["A learned potential took the relaxation's first steps, and DFT finished it. No distortion of lower symmetry was looked for, except any that an order of spins or orbitals brings, so the crystal may be unstable against one.", "The hull is built from a list of measured and predicted phases of these elements, in the same method. Most of those were relaxed by a learned potential and then loosely by DFT, which in a few left the potential's cell as it was.", "The energies of the metals with a U, and of O₂, F₂ and Cl₂, each have a shift that is fitted to measured formation enthalpies.", "A label such as O1 counts that element's sites, in the structure's order.", "The formation energy is relative to Co's fitted energy, V's fitted energy, black P (measured enthalpies usually start from red P or else from white P, which lies higher) and O₂'s fitted energy.", "Our list of phases has no other structure of this formula, so none was compared.", "In our tests on oxides, the gap in r²SCAN with a U missed measured ones by 0.5 eV on average, and was about as often too wide as too narrow.", "r²SCAN+U can choose the wrong magnetic order, or give one to a crystal that really has none."], "caution": "Some of these results are doubtful; see the notes after them.", "structure": {"cell": {"a": 6.364, "b": 8.432, "c": 4.773, "beta": 102.69}, "sites": [["Co", "4b", 0, 0.1906, 0], ["V", "2a", 0.2526, 0, 0.5962], ["P", "2a", 0.722, 0, 0.4071], ["O", "2a", 0.1181, 0, 0.2426], ["O", "2a", 0.5227, 0, 0.5426], ["O", "2a", 0.9134, 0, 0.6725], ["O", "4b", 0.2224, 0.3501, 0.2265], ["O", "4b", 0.2575, 0.171, 0.7883]], "relaxed_in": "r²SCAN+U (U = 2.3 eV on Co and 1 eV on V)", "before_relaxation": {"source": "a calculated one from the Open Quantum Materials Database", "space_group": "Cm", "cell": {"a": 6.302, "b": 8.434, "c": 4.757, "beta": 102.4}, "sites": [["Co", "4b", 0, 0.1916, 0], ["V", "2a", 0.2437, 0, 0.5965], ["P", "2a", 0.72, 0, 0.4056], ["O", "2a", 0.1166, 0, 0.2341], ["O", "2a", 0.5221, 0, 0.5487], ["O", "2a", 0.9163, 0, 0.6715], ["O", "4b", 0.2219, 0.349, 0.2253], ["O", "4b", 0.2563, 0.1757, 0.7881]]}}, "values": {"formation_energy_eV_per_atom": -2.067, "energy_above_hull_meV_per_atom": 9, "band_gap_eV": 2.23, "gap_is_direct": false, "least_direct_gap_eV": 2.34, "density_g_per_cm3": 4.14, "volume_Å3_per_atom": 11.36, "magnetic_order": "ferromagnetic", "kind_of_order_is_decided_in_this_method": false, "net_moment_μB_per_formula_unit": 6.0, "dimensions_of_bonding": 3, "is_polar": true, "nearest_neighbours_Å": {"P–O": 1.53, "V–O": 1.71, "Co–O": 2.02}, "neighbours": {"Co": "6 O at 2.02 to 2.29 Å", "V": "5 O (4 at 1.71 to 1.79 and 1 at 2.27 Å) [distorted VO₅ trigonal bipyramid]", "P": "4 O (2 at 1.53 and 2 at 1.55 Å)", "O1 and O5": "1 V at 1.71 to 1.72 Å and 2 Co at 2.02 to 2.11 Å", "O2": "1 P at 1.55 Å and 1 V at 1.79 Å (P–O–V 164°)", "O3": "1 P at 1.55 Å, 2 Co at 2.23 Å and 1 V at 2.27 Å", "O4": "1 P at 1.53 Å and 2 Co at 2.08 and 2.29 Å"}, "shortest_distances_of_other_pairs_Å": {"Co–V": 3.2, "Co–Co": 3.21}, "lowest_mixture_of_other_formulas": [{"formula": "Co3(PO4)2", "space_group": "P2_1/c", "share_of_atoms": 0.591, "formation_energy_eV_per_atom": -2.041, "structure_is_from": "the Materials Project"}, {"formula": "CoV2O6", "space_group": "C2/m", "share_of_atoms": 0.409, "formation_energy_eV_per_atom": -2.125, "structure_is_from": "the Materials Project"}], "energy_above_that_mixture_meV_per_atom": 9}, "notes_on_the_results": {"notes": ["Another state ties with parallel spins, which are shown by convention.", "Through its 6 O, Co shares edges with 3 Co and 1 V, and corners with 2 V and 3 P. Through its 5 O, V shares edges with 2 Co, and corners with 4 Co and 2 P. Through its 4 O, P shares corners with 6 Co and 2 V.", "The CoV₂O₆ in the mixture lies 2 meV per atom below a measured form, which is in space group P-1 (COD 2002873).", "The magnetic order is undecided, since the lowest states are too close to rank with confidence.", "Occupations of the d shells' natural orbitals, out of 1 for each spin, with U = 2.3 eV on Co and 1 eV on V: Co, majority 1.00 × 2, 0.99 × 2, 0.98 and minority 0.99 × 2, 0.11, 0.09, 0.04; V, majority 0.37 × 2, 0.32, 0.30 × 2 and minority 0.36, 0.35, 0.31, 0.27, 0.22.", "The electrons with a U may settle in several states, and this is the lowest that a search found in this cell.", "The band gap runs from the top of the valence bands at the zone-boundary point k = (0, 1, 0.5) in the minority spin to the bottom of the conduction bands at Γ in the other. The least direct gap within one spin lies at the zone-boundary point k = (0, 0, 0.5). Here k is in the reciprocal axes of the conventional cell."]}, "run_times": {"relaxation_and_ground_state": ["The learned potential PET-OMat, first guess at the structure, which DFT may not use (11 atoms): 9 s on 4 vCPUs (AMD EPYC).", "r²SCAN+U single point, 16 runs: from 10 s (11 atoms, 80 k-points, light settings) to 40 s (22 atoms, 40 k-points, spin-polarised, light settings) on 4 vCPUs (AMD EPYC), summing to 6.5 min.", "r²SCAN+U single point, 5 runs (spin-polarised): from 17 s (22 atoms, 40 k-points, light settings) to 40 s (44 atoms, 32 k-points, light settings) on 16 vCPUs (AMD EPYC), summing to 2.0 min.", "r²SCAN+U search for the lowest filling of the orbitals, 2 runs (11 atoms, 3×3×3 k-mesh, spin-polarised, light settings): 16 to 72 s each on 4 vCPUs (AMD EPYC).", "r²SCAN+U relaxation (11 atoms, 80 k-points, spin-polarised, 7 steps): 16 s on 16 vCPUs (AMD EPYC).", "r²SCAN+U single point with band energies, 3 runs (11 atoms, 360 k-points, spin-polarised): from 19 s (bands at 22 k-points) to 29 s (bands at 146 k-points) on 16 vCPUs (AMD EPYC), summing to 71 s.", "Together these used 87 vCPU-minutes."]}}